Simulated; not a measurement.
{"formula": "Mg14FeSn", "space_group": "Amm2", "property": "relaxed structure and formation energy", "method": {"name": "r²SCAN", "program": "dft", "known_error": "On magnetic metals in our tests, it missed measured formation enthalpies by 0.08 eV per atom and volumes by 2% on average. Its competing phases and elements may have used any of our builds. Put on one zero, their energies agreed within 0.13 meV per atom in nine of ten, but about one magnetic run in fifty ended in another state."}, "notes": ["A learned potential took the relaxation's first steps, and DFT finished it. No distortion of lower symmetry was looked for, except any that an order of spins or orbitals brings, so the crystal may be unstable against one.", "The values with spin–orbit coupling rest on a further run, with no atom moved and the spins started along c. All the others leave it out.", "The hull is built from a list of measured and predicted phases of these elements, in the same method. Most of those were relaxed by a learned potential and then loosely by DFT, which in a few left the potential's cell as it was.", "In our tests the cohesive energies of 22 transition metals missed by 0.4 eV per atom on average, and a compound carries its elements' errors in proportion.", "The states at the Fermi level are averaged over about 0.1 eV.", "A label such as Mg1 counts that element's sites, in the structure's order.", "The relaxed crystal is itself among the listed phases, one from the Materials Project.", "r²SCAN puts the magnetic metals Cr, Fe and Co too low in energy beside many of their compounds, so one that has been made can seem unstable, most of all where that element is among its competing phases. In our tests, the formation energies of CoSb, Co₂P, Zr₂Co, HfCo₂, FeGe, FeSi and Cr₃Si lay about 0.1 to 0.2 eV per atom above measured ones, but those of Pt's alloys with Cr or Fe (CrPt₃, FePt, FePt₃ and Fe₃Pt) lay about as far below. r²SCAN puts grey tin, the reference for Sn, about 0.1 eV per atom too far below white tin, the metal (against the real difference in Mehl et al., arXiv:2010.07168). So a metal's formation energy can be about 0.1 eV too high for each Sn atom, as our fit to measured intermetallics also finds, with a wide scatter. That changes its energy above the hull only where elemental Sn is a competing phase.", "r²SCAN can give a metal moments that are too large, or that the real one lacks, and can choose the wrong order."], "caution": "Some of these results are doubtful; see the notes after them.", "structure": {"cell": {"a": 10.142, "b": 6.311, "c": 10.823}, "sites": [["Mg", "2a", 0, 0, 0], ["Mg", "2a", 0, 0, 0.4996], ["Mg", "4c", 0.2475, 0, 0.6701], ["Mg", "4c", 0.2547, 0, 0.1655], ["Mg", "4d", 0, 0.2484, 0.2519], ["Mg", "4e", 0.5, 0.25, 0.746], ["Mg", "8f", 0.2608, 0.2434, 0.9205], ["Fe", "2b", 0.5, 0, 0.9938], ["Sn", "2b", 0.5, 0, 0.5008]], "relaxed_in": "r²SCAN", "before_relaxation": {"source": "a calculated one from the Alexandria database", "space_group": "Amm2", "cell": {"a": 10.181, "b": 6.243, "c": 10.93}, "sites": [["Mg", "2a", 0, 0, 0], ["Mg", "2a", 0, 0, 0.4989], ["Mg", "4c", 0.2456, 0, 0.6677], ["Mg", "4c", 0.2586, 0, 0.1617], ["Mg", "4d", 0, 0.2475, 0.2514], ["Mg", "4e", 0.5, 0.2493, 0.7478], ["Mg", "8f", 0.2622, 0.2423, 0.9179], ["Fe", "2b", 0.5, 0, 0.9994], ["Sn", "2b", 0.5, 0, 0.5046]]}}, "values": {"formation_energy_eV_per_atom": 0.051, "energy_above_hull_meV_per_atom": 100, "cohesive_energy_eV_per_atom": 1.94, "band_gap_eV": 0.0, "states_at_fermi_level_per_eV_per_atom": 0.39, "unenhanced_sommerfeld_coefficient_mJ_per_K2_per_mol_of_atoms": 0.93, "density_g_per_cm3": 2.47, "volume_Å3_per_atom": 21.65, "magnetic_order": "antiferromagnetic", "kind_of_order_is_decided_in_this_method": true, "net_moment_μB_per_formula_unit": 0.0, "formation_energy_with_spin_orbit_eV_per_atom": 0.051, "band_gap_with_spin_orbit_eV": 0.0, "states_at_fermi_level_with_spin_orbit_per_eV_per_atom": 0.39, "dimensions_of_bonding": 3, "is_polar": true, "nearest_neighbours_Å": {"Mg–Fe": 2.98, "Mg–Sn": 3.04, "Mg–Mg": 3.06}, "neighbours": {"Mg1, Mg2 and Mg5": "12 Mg at 3.10 to 3.22 Å [anticuboctahedron]", "Mg3": "11 Mg at 3.10 to 3.16 Å and 1 Sn at 3.15 Å [anticuboctahedron]", "Mg4": "11 Mg at 3.06 to 3.20 Å and 1 Fe at 3.11 Å [anticuboctahedron]", "Mg6": "8 Mg at 3.07 to 3.16 Å, 2 Sn at 3.09 and 3.18 Å and 2 Fe at 3.11 and 3.15 Å [anticuboctahedron]", "Mg7": "1 Fe at 2.98 Å, 1 Sn at 3.04 Å and 10 Mg at 3.06 to 3.24 Å [anticuboctahedron]", "Fe": "10 Mg (4 at 2.98, 4 at 3.11 and 2 at 3.15 Å) and 2 Sn at 3.16 Å [anticuboctahedron]", "Sn": "10 Mg at 3.04 to 3.18 Å and 2 Fe at 3.16 Å [anticuboctahedron]"}, "lowest_mixture_of_other_formulas": [{"formula": "Mg", "share_of_atoms": 0.75}, {"formula": "Mg2Sn", "space_group": "Fm-3m", "share_of_atoms": 0.188, "formation_energy_eV_per_atom": -0.26, "structure_is_from": "the Materials Project"}, {"formula": "Fe", "share_of_atoms": 0.062}], "energy_above_that_mixture_meV_per_atom": 100}, "notes_on_the_results": {"notes": ["The formation energy is relative to hcp Mg, ferromagnetic bcc Fe and grey Sn.", "Another structure of this formula, one from the Materials Project in space group P-6m2, lies 3 meV per atom below the crystal, which counts as a tie, and has nearly the same volume."]}, "run_times": {"relaxation_and_ground_state": ["The learned potential PET-OMat, first guess at the structure, which DFT may not use (16 atoms): 13 s on 4 vCPUs (AMD EPYC).", "r²SCAN single point, 2 runs (16 atoms): 36 s (144 k-points, light settings) and 44 s (32 k-points, spin-polarised) on 4 vCPUs (Intel Xeon).", "r²SCAN single point, 10 runs (spin-polarised): from 22 s (16 atoms, 144 k-points, light settings) to 3.0 min (32 atoms, 324 k-points) on 16 vCPUs (Intel Xeon), summing to 12 min.", "r²SCAN relaxation, 4 runs (spin-polarised): from 26 s (16 atoms, 120 k-points, 5 steps) to 4.0 min (32 atoms, 324 k-points, 4 steps) on 16 vCPUs, summing to 8.4 min.", "r²SCAN single point with band energies (32 atoms, 324 k-points, bands at 84 k-points, spin-polarised): 6.8 min on 16 vCPUs (Intel Xeon).", "r²SCAN single point with density of states (32 atoms, 30 k-points, 240-point k-mesh for the density of states, spin-polarised): 87 s on 16 vCPUs (Intel Xeon).", "r²SCAN+SOC single point with density of states (32 atoms, 30 k-points, 240-point k-mesh for the density of states): 6.0 min on 16 vCPUs (Intel Xeon).", "Together these used 9.4 vCPU-hours."]}}